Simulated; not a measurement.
{"fragment": "Al(Me-amd)(CH3)2", "formula": "AlC6H15N2", "abbreviations": {"Me-amd": "N,N'-dimethylacetamidinate, C4H9N2"}, "face": "RuAl(100)", "about": "Part of a network of reactions for the thermal atomic layer deposition of RuAl on itself. The slab was cut from the crystal at rev-vdW-DF2's lattice (a = 2.993 Å), and is 8.8 Å thick, with its lowest 57% of atoms held and Al outermost. In rev-vdW-DF2 it had the lowest surface energy of 8 endings of 5 low-index faces that aren't polar, each in its smallest cell, at chemical potentials midway between those of the film's equilibria with its two neighbouring solids. In rev-vdW-DF2's tests of this slab with Cl, CO and an adatom, a finer k-mesh than the energies' moved an energy of adsorption by up to 0.02 eV (0.9%), a wider cell (where the site was the same) by 0.02 eV (0.9%), and more held layers by 0.02 eV (1.2%), where the percentages are of those energies' mean size.", "method": "Plane-wave PAW DFT. rev-vdW-DF2 made the structures and vibrations, from starts that learned potentials proposed, and r²SCAN+rVV10, optB88-vdW and RPBE are single points on those structures. optB88-vdW is close kin to rev-vdW-DF2, so their agreement shows little, and RPBE has no dispersion, so it binds large fragments too weakly. A star marks what is adsorbed. Each fragment is alone in its cell on a clean face, where a film that grows is crowded and rough. Energies are electronic, with no zero-point energy unless they say so. The slab is Al48Ru36, with its lowest 48 atoms held, in a cell of 1.07 nm² by 27.5 Å, with a dipole correction. Its k-mesh is 2×2 shifted for structures and 3×3 for energies, which are extrapolated from a Gaussian smearing of 0.2 eV. Each energy had a search for lower electronic states. rev-vdW-DF2's also tested for a magnet, and the other methods have spin only where it found one. Free molecules and solids were relaxed in rev-vdW-DF2 too, in cells and meshes of their own, and each method has one cutoff for them and the slab. Atoms count as bonded within 1.22 times the sum of their covalent radii plus 0.1 Å, and hollows of different stacking aren't told apart. Wavenumbers are with the slab held still, so by the reduced mass the stretch of a bond to one of its atoms is too low, by up to about half where that atom is much the lighter.", "search": "The learned potential PET-MAD relaxed 112 starts, which were made by docking it at random sites. It then tried 96 changes to the lowest. Another learned potential relaxed 144 more starts. DFT relaxed 5 of the proposed structures.", "known_errors": ["Against 9 binding energies of H, O and small molecules on Ru, Rh and Ir, derived from measurements, the mean absolute error was 0.33 eV (29% of the mean size) in rev-vdW-DF2, 0.49 (43%) in r²SCAN+rVV10, 0.33 (29%) in optB88-vdW and 0.29 (25%) in RPBE. In rev-vdW-DF2, all of them were too strong. RPBE's error is mostly that of NH₃ and two alkanes, which it binds too weakly or not at all. In rev-vdW-DF2, 7 differences between them of over 0.2 eV (0.61 on average) were 25% off, and 100% had the right sign. So rev-vdW-DF2 missed our pass mark (0.2 eV and 25%, with differences under 50% off and 85% right in sign). Trends between faces are barely tested. No measured case had a halogen, a precursor or a large ligand, or was on Mo or a compound.", "In all 26 whole reactions that were checked against tabulated enthalpies (of metal halides, carbonyls and RuO₄), all four methods put the way from the gaseous precursor to the film too far uphill, by a mean 1.6 to 1.9 eV a molecule (47% to 57% of the mean size). Their spread doesn't show this error, and how it's shared among the steps is unknown.", "A random 75 early fragments were searched again, about three times as hard and from another seed. In rev-vdW-DF2 that found a state over 0.1 eV lower (3% of a mean formation energy) in 6 of them, by at most 0.8 eV. The larger ones among them had had about 50 to 65 starts on PET-MAD, where later ones have 112."], "first_starts_that_became_something_else_on_PET-MAD": {"Al(Me-amd)(CH3)* + CH3*": 3}, "adsorption_energy_eV": {"reaction": "Al(Me-amd)(CH3)2(g) → Al(Me-amd)(CH3)2*", "rev-vdW-DF2": -1.87, "r²SCAN+rVV10": -1.91, "optB88-vdW": -1.94, "RPBE": 0.04, "range": "1.98 eV, 137% of their mean size (0.07 eV without RPBE)", "signs": "differ, but only by RPBE's"}, "formation_energy_eV": {"reaction": "Al(solid) + 6 CH4(g) + 2 NH3(g) → Al(Me-amd)(CH3)2* + 7.5 H2(g)", "rev-vdW-DF2": 2.72, "r²SCAN+rVV10": 3.35, "optB88-vdW": 2.36, "RPBE": 5.67, "range": "3.31 eV, 94% of their mean size (0.99 eV without RPBE)", "signs": "agree"}, "desorption": {"about": "Whole, by detailed balance with an ideal gas, assuming that every collision sticks with no barrier, on 15 sites a nm². It may react sooner. The adsorbate's atoms vibrate harmonically on a rigid slab, with imaginary modes and those under 50 cm⁻¹ raised to that, which understates the entropy of what is loosely bound.", "°C": [200, 300, 400], "rev-vdW-DF2_zero_point_change_on_adsorbing_eV": 0.02, "free_energy_of_adsorption_at_10_Pa_eV": {"rev-vdW-DF2": [-0.09, 0.28, 0.66], "r²SCAN+rVV10": [-0.12, 0.25, 0.62], "optB88-vdW": [-0.16, 0.22, 0.59]}, "log10_rate_constant_per_s": {"rev-vdW-DF2": [2.9, 6.3, 8.7], "r²SCAN+rVV10": [2.5, 6.0, 8.4], "optB88-vdW": [2.2, 5.7, 8.2], "range": [0.7, 0.6, 0.5]}, "unbound_at_this_structure_or_too_weakly_bound_for_a_rate_in": ["RPBE"]}, "in_rev-vdW-DF2": {"bonded": "Al to 4 Al and 1 Ru; C to 1 Al (×2); N to 1 Al; N to 2 Al", "bonds_to_the_slab_Å": {"Al1–Al(s)": [2.58, 2.72, 2.76, 2.85], "Al1–Ru(s)": [2.69], "C6–Al(s)": [2.27], "N14–Al(s)": [2.03], "C15–Al(s)": [2.18], "N20–Al(s)": [2.02, 2.12]}, "own_bonds_Å": {"Al1–C2": 2.02, "Al1–C6": 2.13, "Al1–N14": 1.95, "C10–N14": 1.47, "N14–C15": 1.51, "C15–C16": 1.53, "C15–N20": 1.54, "N20–C21": 1.48}, "bader_charge_e": -1.91, "bader_charges_e": {"Al1": 2.14, "C2": -0.72, "C6": -0.85, "C10": 0.3, "N14": -1.49, "C15": -0.02, "C16": 0.01, "N20": -1.42, "C21": 0.29}, "work_function_eV": {"clean": 3.36, "with_it": 3.2}, "d_band_centre_of_the_bonded_atoms_when_clean_eV": -1.24, "largest_move_of_a_slab_atom_Å": 0.26, "wavenumbers_cm-1": "102 104 124 134 149 166 179 195 201 217 228 230 249 256 262 282 289 300 309 347 385 425 438 509 531 541 566 609 640 672 691 705 749 975 998 1038 1051 1059 1092 1103 1124 1153 1172 1197 1350 1377 1381 1388 1390 1399 1405 1421 1433 1435 1448 1452 1461 2889 2892 2898 2898 2909 2937 2949 2953 2953 2959 2969 2977 3005 3008 3043", "poses_and_their_eV_above_it_on_the_structures_mesh": [["Al to 4 Al and 1 Ru; C to 1 Al (×2); N to 1 Al; N to 2 Al", 0.0], ["Al to 4 Al and 1 Ru; C to 1 Al; N to 1 Al (×2)", 0.02], ["Al to 4 Al and 1 Ru; C to 1 Al; N to 1 Al (×2)", 0.07]], "structure_Å": "Al1 0.00 0.00 1.68; C2 1.66 -0.13 2.83; H3 2.36 0.71 2.66; H4 2.23 -1.06 2.75; H5 1.32 -0.02 3.88; C6 -0.50 1.95 2.41; H7 0.42 2.39 2.81; H8 -1.21 2.77 2.21; H9 -0.99 1.41 3.24; C10 -2.55 -0.90 3.08; H11 -2.14 -1.11 4.09; H12 -3.44 -1.52 2.93; H13 -2.88 0.15 3.06; N14 -1.56 -1.13 2.01; C15 -1.00 -2.53 1.91; C16 -0.26 -2.95 3.18; H17 0.19 -3.95 3.04; H18 0.57 -2.27 3.40; H19 -0.89 -3.01 4.08; N20 -2.08 -3.57 1.58; C21 -2.65 -4.30 2.73; H22 -3.43 -4.99 2.35; H23 -1.91 -4.92 3.26; H24 -3.12 -3.64 3.47; Ru(s) 0.00 -0.18 -1.00; Al(s) -2.14 -0.65 0.13; Al(s) -0.46 2.02 0.14; Al(s) 2.18 0.25 0.01; Al(s) 0.28 -2.38 0.15; Al(s) -3.53 -3.12 0.10; Al(s) -1.32 -4.67 0.06"}, "run_times": ["a search for a fragment's poses with the learned potential PET-MAD (108 atoms): 798 s on 16 vCPUs (AMD EPYC).", "relaxations with a learned potential, and not DFT (108 atoms): 45 s on one shared H100.", "rev-vdW-DF2 relaxation of a slab, 6 runs (84 to 108 atoms): 28 to 231 s each on 16 vCPUs (AMD EPYC).", "rev-vdW-DF2 single point on a slab, with a search for lower electronic states, 4 runs (84 to 108 atoms): 16 to 371 s each on 16 vCPUs (AMD EPYC, Intel Xeon).", "r²SCAN+rVV10 single point on a slab, with a search for lower electronic states, 2 runs (84 to 108 atoms): 105 to 121 s each on 16 vCPUs (AMD EPYC).", "optB88-vdW single point on a slab, with a search for lower electronic states, 2 runs (84 to 108 atoms): 30 to 44 s each on 16 vCPUs (AMD EPYC).", "RPBE single point on a slab, with a search for lower electronic states, 2 runs (84 to 108 atoms): 25 to 34 s each on 16 vCPUs (AMD EPYC).", "rev-vdW-DF2 force constants of an adsorbate by finite differences in the DFT code, 4 runs (108 atoms): 370 to 2,062 s each on 16 vCPUs (AMD EPYC, Intel Xeon)."]}